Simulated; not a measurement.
{"formula": "Sr2Pd4SnSi3", "space_group": "P-4m2", "property": "Bader charges", "method": {"name": "r²SCAN, with Bader's analysis of the density", "program": "our DFT code", "known_error": "In our tests on over 100 crystals, our DFT code's and VASP's mean charges of an element differed by 0.01 e in the median, and by about 0.3 e at most, in perchlorates, where our DFT code's match a calculation with all the electrons."}, "notes": ["Sites are numbered by element in the order of the structure's list, and are given only where an element's atoms differ by 0.05 e or more.", "A Bader charge is not an oxidation state: in a salt it's usually smaller, and in an alloy it also counts how the atoms share the space.", "Our own script averages the atoms' charges, and gives any maximum of the density on a bond between two like atoms of a non-metal or metalloid to those atoms.", "Electrons between the atoms, as in an electride, count as an atom's unless the density has a maximum there.", "The values leave out spin–orbit coupling."], "structure": {"cell": {"a": 4.348, "c": 10.37}, "sites": [["Sr", "2g", 0, 0.5, 0.2439], ["Pd", "1a", 0, 0, 0], ["Pd", "1b", 0.5, 0.5, 0], ["Pd", "2g", 0, 0.5, 0.6468], ["Sn", "1c", 0.5, 0.5, 0.5], ["Si", "1d", 0, 0, 0.5], ["Si", "2g", 0, 0.5, 0.885]], "relaxed_in": "r²SCAN", "starting_structure": "a calculated one from the Alexandria database"}, "values": {"mean_charges_e": {"Sr": 1.4, "Pd": -0.88, "Sn": 0.31, "Si": 0.13}, "charges_of_unlike_sites_e": {"Pd1": -0.79, "Pd2": -0.8, "Pd3": -0.96, "Si1": -0.11, "Si2": 0.25}, "mean_basin_volumes_Å3": {"Sr": 17.7, "Pd": 21.8, "Sn": 21.1, "Si": 17.5}}, "ground_state": {"method": "r²SCAN", "program": "our DFT code", "energy_above_hull_meV_per_atom": 45, "magnetic_order": "none"}, "run_times": {"this_property": ["Our DFT code, r²SCAN single point with Bader charges (10 atoms, 432 k-points): 39 s on 4 vCPUs (AMD EPYC)."]}}